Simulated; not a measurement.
{"formula": "PbRuF7", "space_group": "P-1", "property": "electric field gradients and quadrupole couplings", "method": {"name": "r²SCAN+rVV10", "program": "dft", "known_error": "In our tests on 74 crystals, none a known magnet or with a U, 83 quadrupole couplings lay typically 10% from the measured ones, but small ones can be far off, and in four salts with nearly degenerate d orbitals Fe's Mössbauer splittings were mostly 1.6 to 3 times too large."}, "notes": ["The gradients are for atoms at rest. Vzz is the tensor's principal value of largest size. A coupling is the size of eQVzz/h, for the isotope's tabulated quadrupole moment Q (Stone, IAEA, INDC(NDS)-0833, 2021). A site's number counts its element's sites in the structure's order.", "Spin–orbit coupling is left out, which can move the gradients at and beside Pb. In our tests it moved some heavy elements' by next to nothing, and Bi's in Bi₂Se₃ by over half.", "We haven't compared a gradient at Pb with measurement, so the known error doesn't cover it.", "The gradients are those of the magnetic state, whose order, uneven filling of the orbitals or slight distortion can give a site a gradient or an asymmetry that the structure's symmetry forbids. Where it makes a site's atoms differ, the largest is given. An NQR line leaves out the hyperfine field of that order, which would split it.", "The remaining notes are on the crystal's structure and ground state.", "Without a U, the gap in r²SCAN+rVV10 of a compound with moments on an open d shell can be several times too narrow.", "The magnetic orders were compared without spin–orbit coupling, which is strong on Ru, and can change which is lowest.", "r²SCAN+rVV10 can choose the wrong magnetic order, or give one to a crystal that really has none."], "caution": "Some of these results are doubtful; see the notes after them.", "values": {"sites": {"Pb": {"Vzz_1e21_V_per_m2": -24.2, "asymmetry": 0.98}, "Ru": {"Vzz_1e21_V_per_m2": 1.26, "asymmetry": 0.14, "Vzz_axis": "at 70° to its shortest bond (to F)", "isotope": "101Ru", "quadrupole_coupling_size_MHz": 14.0, "highest_NQR_line_MHz": 4.18}, "F1": {"Vzz_1e21_V_per_m2": 14.0, "asymmetry": 0.1}, "F2": {"Vzz_1e21_V_per_m2": 14.2, "asymmetry": 0.14}, "F3": {"Vzz_1e21_V_per_m2": 13.5, "asymmetry": 0.17}, "F4": {"Vzz_1e21_V_per_m2": -6.25, "asymmetry": 0.18}, "F5": {"Vzz_1e21_V_per_m2": 14.2, "asymmetry": 0.08}, "F6": {"Vzz_1e21_V_per_m2": 14.1, "asymmetry": 0.11}, "F7": {"Vzz_1e21_V_per_m2": 14.4, "asymmetry": 0.08}}}, "structure": {"cell": {"a": 4.646, "b": 7.303, "c": 7.463, "alpha": 106.45, "beta": 102.13, "gamma": 90.54}, "sites": [["Pb", "2i", 0.1702, 0.3517, 0.2925], ["Ru", "2i", 0.3509, 0.1848, 0.7831], ["F", "2i", 0.0519, 0.0573, 0.842], ["F", "2i", 0.1128, 0.1848, 0.5464], ["F", "2i", 0.2107, 0.4186, 0.8998], ["F", "2i", 0.2815, 0.5661, 0.5922], ["F", "2i", 0.3474, 0.685, 0.2735], ["F", "2i", 0.4153, 0.803, 0.9774], ["F", "2i", 0.484, 0.9501, 0.6707]], "relaxed_in": "r²SCAN+rVV10", "starting_structure": "a guess, made by putting other elements into another crystal's structure, and relaxing or resizing it with learned potentials"}, "ground_state": {"method": "r²SCAN+rVV10", "program": "dft", "energy_above_hull_meV_per_atom": 0, "magnetic_order": "antiferromagnetic"}, "notes_on_the_results": {"notes": ["By Löwdin's projections, Ru's d orbitals hold 5.58 electrons, and dxy + dx²−y² − (dxz + dyz)/2 − dz² is 0.00, with z along the axis of Vzz. These counts move charge from anions to cations, so they compare only between sites with like neighbours, and to about 0.03 electron. A positive imbalance makes Vzz more positive, but uneven p orbitals, which aren't counted, often outweigh it.", "Where the asymmetry is near 1, Vzz's sign and axis say little."]}, "run_times": {"this_property": ["r²SCAN+rVV10 single point with electric field gradients (36 atoms, 80 k-points, spin-polarised): 52 s on 16 vCPUs (Intel Xeon).", "r²SCAN+rVV10 single point (36 atoms, 80 k-points, spin-polarised): 78 s on 16 vCPUs (Intel Xeon).", "Together these used 35 vCPU-minutes."]}}